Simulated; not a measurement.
{"formula": "NaLiGe2Br6", "space_group": "C2/c", "property": "relaxed structure and formation energy", "method": {"name": "r²SCAN+rVV10", "program": "dft"}, "notes": ["The hull is built from a list of measured and predicted phases of these elements, in the same method. Most of those were relaxed by a learned potential and then loosely by DFT, which in a few left the potential's cell as it was.", "A label such as Br1 counts that element's sites, in the structure's order.", "The formation energy is relative to bcc Na, bcc Li, diamond Ge and solid Br₂.", "Our list of phases has no other structure of this formula, so none was compared.", "The gap of a halide in r²SCAN+rVV10 is typically 25 to 35% too narrow, by our tests."], "structure": {"cell": {"a": 13.205, "b": 12.305, "c": 7.403, "beta": 103.67}, "sites": [["Na", "4e", 0, 0.0861, 0.25], ["Li", "4e", 0, 0.7323, 0.25], ["Ge", "8f", 0.2443, 0.4188, 0.9496], ["Br", "8f", 0.1226, 0.2344, 0.0864], ["Br", "8f", 0.1334, 0.0732, 0.6277], ["Br", "8f", 0.126, 0.3975, 0.6279]], "relaxed_in": "r²SCAN+rVV10", "before_relaxation": {"source": "a calculated one from the Alexandria database", "space_group": "C2/c", "cell": {"a": 13.517, "b": 13.224, "c": 7.723, "beta": 103.63}, "sites": [["Na", "4e", 0, 0.0893, 0.25], ["Li", "4e", 0, 0.7084, 0.25], ["Ge", "8f", 0.2499, 0.4147, 0.9691], ["Br", "8f", 0.1142, 0.2268, 0.0572], ["Br", "8f", 0.1367, 0.0574, 0.614], ["Br", "8f", 0.1377, 0.3972, 0.652]]}}, "values": {"formation_energy_eV_per_atom": -1.015, "energy_above_hull_meV_per_atom": 30, "cohesive_energy_eV_per_atom": 2.99, "band_gap_eV": 3.38, "gap_is_direct": false, "least_direct_gap_eV": 3.42, "density_g_per_cm3": 3.72, "volume_Å3_per_atom": 29.22, "magnetic_order": "none", "dimensions_of_bonding": 3, "is_polar": false, "nearest_neighbours_Å": {"Ge–Br": 2.53, "Li–Br": 2.62, "Na–Br": 2.89}, "neighbours": {"Na": "6 Br (2 at 2.89, 2 at 2.92 and 2 at 2.94 Å) [NaBr₆ octahedron, angles 82 to 102°]", "Li": "6 Br (2 at 2.62, 2 at 2.66 and 2 at 3.23 Å) [LiBr₆ octahedron, uneven bonds, angles 83 to 105°]", "Ge": "6 Br (3 at 2.53 to 2.64 and 3 at 3.09 to 3.20 Å)", "Br1": "2 Ge at 2.63 and 3.09 Å, 1 Li at 2.66 Å and 1 Na at 2.89 Å", "Br2": "2 Ge at 2.64 and 3.17 Å, 2 Na at 2.92 and 2.94 Å and 1 Li at 3.23 Å", "Br3": "2 Ge at 2.53 and 3.20 Å and 1 Li at 2.62 Å"}, "shortest_distances_of_other_pairs_Å": {"Li–Ge": 3.71, "Na–Ge": 3.99}, "lowest_mixture_of_other_formulas": [{"formula": "GeBr2", "space_group": "P2_1/c", "share_of_atoms": 0.6, "formation_energy_eV_per_atom": -0.563, "structure_is_from": "the Materials Project"}, {"formula": "LiBr", "space_group": "Fm-3m", "share_of_atoms": 0.2, "formation_energy_eV_per_atom": -1.736, "structure_is_from": "the Materials Project"}, {"formula": "NaBr", "space_group": "Fm-3m", "share_of_atoms": 0.2, "formation_energy_eV_per_atom": -1.8, "structure_is_from": "the Materials Project"}], "energy_above_that_mixture_meV_per_atom": 30}, "notes_on_the_results": {"notes": ["DFT reaches this structure both by itself and after a learned potential has taken the relaxation's first steps. No distortion of lower symmetry was looked for, except any that an order of spins or orbitals brings, so the crystal may be unstable against one.", "Through its 6 Br, Na shares edges with 2 Na, 3 Li and 4 Ge, and corners with 4 Ge. Through its 6 Br, Li shares edges with 3 Na and 4 Ge, and corners with 4 Ge. Through its 6 Br, Ge shares edges with 2 Na, 2 Li and 3 Ge, and corners with 2 Na and 2 Li.", "No moments survive from a start with parallel spins.", "The band gap is indirect, from a point near k = (0.03, 0.75, 0.17) to a point near k = (0.6, 0, −0.1). At their nearest, the two edges' k-points lie 0.22 Å⁻¹ apart. The least direct gap lies at the zone-boundary point k = (1, 0, 0). Here k is in the reciprocal axes of the conventional cell."], "on_the_method": {"known_error": "On compounds with a large volume per atom in our tests, it missed measured formation enthalpies by 0.06 eV per atom and volumes by 1.7% on average. Its competing phases and elements may have used any of our builds. Put on one zero, their energies agreed within 0.13 meV per atom in nine of ten, but about one magnetic run in fifty ended in another state."}}, "run_times": {"relaxation_and_ground_state": ["The learned potential PET-MAD, first guess at the structure, which DFT may not use (20 atoms): 13 s on 4 vCPUs (AMD EPYC).", "r²SCAN+rVV10 single point, 3 runs (20 atoms): from 11 s (18 k-points, spin-polarised) to 14 s (75 k-points) on 16 vCPUs (Intel Xeon), summing to 39 s.", "r²SCAN+rVV10 relaxation, 4 runs (20 atoms): from 7 s (12 k-points, 2 steps) to 29 s (18 k-points, 10 steps) on 16 vCPUs (Intel Xeon), summing to 63 s.", "r²SCAN+rVV10 single point with band energies, 5 runs (20 atoms, 18 k-points): from 7 s (bands at 17 k-points) to 39 s (bands at 68 k-points) on 16 vCPUs, summing to 97 s.", "Together these used 54 vCPU-minutes."]}}